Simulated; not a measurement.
{"formula": "V8Ga2C3N3", "space_group": "P-3m1", "property": "magnetic ground state among collinear orders", "method": {"name": "r²SCAN", "program": "dft", "known_error": "On metals of V to Ni other than oxides and halides in our tests, it told rightly whether a magnet has a net moment or is an antiferromagnet in 82 of 96, made strong magnets' net moments 14% too large on average, and gave moments to 13 of 22 that have no magnetic order. Its competing phases and elements may have used any of our builds. Put on one zero, their energies agreed within 0.13 meV per atom in nine of ten, but about one magnetic run in fifty ended in another state."}, "notes": ["The moments are spins alone, and a site's is that within a sphere whose radius is about 0.4 of its atom's shortest bond.", "A label such as V2 counts that element's sites, in the structure's order.", "Plain r²SCAN's moments in the antiferromagnetic metals that we tested were about right where the measured ones are large, but 1 to 2 μB too high where those are about 2 μB or less. Plain r²SCAN also gives moments, small or large, to many metals that have no magnetic order."], "caution": "Some of these results are doubtful; see the notes after them.", "structure": {"cell": {"a": 2.91, "c": 22.612}, "sites": [["V", "2c", 0, 0, 0.1549], ["V", "2c", 0, 0, 0.3423], ["V", "2d", "1/3", "2/3", 0.0545], ["V", "2d", "1/3", "2/3", 0.4461], ["Ga", "2d", "1/3", "2/3", 0.2487], ["C", "1a", 0, 0, 0], ["C", "2d", "1/3", "2/3", 0.8918], ["N", "1b", 0, 0, 0.5], ["N", "2d", "1/3", "2/3", 0.6087]], "relaxed_in": "r²SCAN", "starting_structure": "a calculated one from the Open Quantum Materials Database"}, "values": {"magnetic_order": "antiferromagnetic", "kind_of_order_is_decided_in_this_method": true, "net_moment_μB_per_formula_unit": 0.0, "site_moments_μB": {"V2": [0.98, -0.98], "V4": [1.19, -1.19]}, "list_of_orders": [{"order": "spins opposed in all of the V2–V4 pairs at 2.75 Å, all of the V4–V4 pairs at 3.02 Å, all of the V2–V4 pairs at 4.02 Å and all of the V4–V4 pairs at 4.21 Å", "energy_meV_per_magnetic_atom": -11.8}, {"order": "spins opposed in all of the V2–V4 pairs at 2.75 Å, none of the V4–V4 pairs at 3.02 Å, all of the V2–V4 pairs at 4.02 Å and none of the V4–V4 pairs at 4.21 Å", "energy_meV_per_magnetic_atom": 0}, {"order": "the ground state's order (spins opposed in 1/3 of the V2–V4 pairs at 2.75 Å, 2/3 of the V4–V4 pairs at 3.02 Å, all of the V2–V4 pairs at 4.02 Å and none of the V4–V4 pairs at 4.21 Å)", "energy_meV_per_magnetic_atom": 0.2}]}, "ground_state": {"method": "r²SCAN", "program": "dft", "energy_above_hull_meV_per_atom": 59}, "notes_on_the_results": {"notes": ["By their coarse meshes of k-points, the list's energies can be several meV off.", "Spins are opposed in 1/3 of the V2–V4 pairs at 2.89 Å and in 2/3 of the V2–V2 pairs at 2.91 Å. The pairs that N bridges at over 140° are V–N–V at 4.10 Å (177°), all opposed; and V–N–V at 4.15 Å (180°), all parallel.", "This is the lowest state found from 14 collinear starts. The list's distances and energies, per magnetic atom, are from rougher runs with fewer k-points, on the structure relaxed from parallel spins. With the two compared states relaxed and with the full k-points, this state lies 39 meV per magnetic atom below the state that parallel spins led to. The order that is lowest in the list ends 24 meV per magnetic atom above this one. Some spins of a parallel start turned over by themselves, so there is no relaxed parallel state to compare with. The list leaves out further states, from +2.1 up. The atoms that count as magnetic here are half of the V.", "In its magnetic order, a distortion strains the crystal by up to 0.5% and shifts atoms by up to 0.09 Å, which is averaged out in the structure that is given. Before that averaging, V2 has 3 N (2 at 1.99 and 1 at 2.06 Å); V4 has 6 N (4 at 2.07, 1 at 2.08 and 1 at 2.13 Å)."]}}